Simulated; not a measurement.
{"title": "SiH₂(g) → SiH₂*, at a bare Si atom on otherwise H-covered 3C-SiC(001)-2×1", "sort": "addition to dangling bonds", "process": "epitaxy on 3C-SiC from the vapour, or its doping, pretreatment or contamination", "equation": "SiH₂(g) → SiH₂*", "surface": "H-covered 3C-SiC(001)-2×1: rows of dimers, eight to a cell, on the face that ends in Si. Each dangling bond bears H, except at the reacting site. The site is the two atoms of one dimer (Si and Si), of which the first bears nothing and the second H. The step takes place at the first of those two atoms. What it costs to uncover a site isn't counted. In the equation, * marks a group on the surface.", "molecules": ["silylene"], "series": [{"series": "addition to dangling bonds, as the reaction changes (crystal: 3C-SiC; face: (001)-2×1; cover of the other sites: H; other atom's group: H; at a bare Si atom)", "what_changes": "the reaction", "here": "SiH₂(g) → SiH₂*"}, {"series": "addition to dangling bonds, as the crystal changes (reaction: SiH₂(g) → SiH₂*; face: (001)-2×1; cover of the other sites: H; other atom's group: H)", "what_changes": "the crystal", "here": "3C-SiC, at a bare Si atom"}], "method": {"slab": "The slab has 7 atomic layers, and was built at the bulk's r²SCAN+rVV10 lattice constants. Its lowest two layers are held, as is the underside's ending of H on dimers. The top's reconstruction and cover were chosen, and weren't tested against others. For this record DFT relaxed all but the 48 held atoms of the slab's 143 (Si₆₄C₄₈H₃₁), in a periodic cell of 12.31 by 12.31 Å at 90° (1.52 nm²) that is 25 Å high.", "dft": "Plane-wave PAW DFT in our DFT code, with a cutoff of 510 eV (around which the plane waves fade out), a 2×2 mesh of k-points shifted from Γ by 0.5 and 0.5 of a step, Gaussian smearing of 0.02 eV and a dipole correction. Each gas is one molecule in a box, at the same cutoff. Structures were converged on r²SCAN+rVV10's own forces, to 0.03 eV/Å unless a doubt says otherwise, by our optimiser, in which a learned potential only chooses the next point. Each energy is then a single point with a search for lower electronic states, magnetic ones included. The values in HSE06-D3(BJ), rev-vdW-DF2, RPBE and ωB97M-V are such single points on r²SCAN+rVV10's structures, and not those methods' own minima or saddles. RPBE has no dispersion term, so can put a state that dispersion binds, as it does a large adsorbed molecule, far too high.", "search": "Paths were searched with the potential PET-MAD (PET-MAD-S 1.6, learned from r²SCAN without spin), with D3(BJ) added. From 1 choice of reacting atoms it relaxed 80 poses with the bonds half made, tried to climb from 16 of them to saddles, and drove the bonds from 10 other starts, and found 10 paths, repeats included. One of the lowest paths was then tried in DFT. A lower path, or another reaction altogether, may exist. Any barrier between the gas and the path's start wasn't searched for in DFT.", "zero_point_terms": "They are harmonic, from the vibrations of 10 atoms at and around the reacting bonds, with all the others held. Each is for r²SCAN+rVV10's own states, and needn't suit a method whose value is between others.", "warnings": "The optimiser's points go through the program's interface for dynamics, which can warn of a trajectory's energy whenever the search jumps to an unrelated structure. A real change of electronic state at a given structure shows against its single point, and is then listed as a doubt."}, "known_errors": ["This sort of step missed our check against measurements. Against the measured activation energy of acetylene's sticking on Si(001), with zero-point terms added and the lowest of our mechanisms, r²SCAN+rVV10 was 0.50 eV too low (311% of its size). On the same structures the error was 0.48 eV (302%) in HSE06-D3(BJ), 0.41 eV (255%) in rev-vdW-DF2, 0.01 eV (6%) in RPBE. An apparent activation energy of sticking is only a rough measure of the saddle's energy from the gas.", "In 94 random steps of this kind, a second search with two to four times the tries found a path more than 0.1 eV lower, or one with no barrier, in 6, where barriers averaged 1.0 eV. Six slower ones hadn't ended, and neither search can find a mechanism that wasn't among its routes.", "On our structures, mostly of non-metals, VASP's single points repeated 133 of r²SCAN+rVV10's barriers to 0.008 eV on average (1% of their mean size), and 159 reaction energies to 0.012 eV (1%). A finer k-mesh moved such values by under 0.01 eV on average (under 1%), and by 0.17 eV at most.", "Energies are electronic ones, extrapolated to no smearing, with no zero-point, thermal or entropy terms and no spin–orbit coupling. They hold for this slab and coverage, and the slab's size wasn't varied for this case."], "doubts": ["Some of these results are doubtful; see the notes after them."], "reacting_bonds": {"site_and_mechanism": "one Si atom bonds to the bare site", "bonds_to_form": ["Si144–Si11"]}, "outcome": "No barrier was found along this path. DFT followed it downhill to the reacted state. It starts 0.47 eV below the reactants apart, with the gas's nearest atom 3.3 Å from one of the surface's.", "values": [{"quantity": "barrier from the path's start to its end", "definition": "No saddle was found, in r²SCAN+rVV10. The other methods didn't test that.", "eV": {"r²SCAN+rVV10": 0.0}}, {"quantity": "reaction energy", "definition": "The energy of the path's end less that of the reactants apart. It's negative where the step releases energy. The product is the minimum in which this path ends, and may not be the lowest.", "eV": {"r²SCAN+rVV10": -2.71, "HSE06-D3(BJ)": -2.89, "rev-vdW-DF2": -2.45, "RPBE": -2.05, "ωB97M-V": -2.43}, "agreement": "The slab's 4 methods with dispersion agree on the sign, and span 0.46 eV, or 17% of r²SCAN+rVV10's value. RPBE, without dispersion, has the same sign as r²SCAN+rVV10.", "zero_point_term_to_add_eV": {"r²SCAN+rVV10": 0.12}}], "states": {"about": "All of these are r²SCAN+rVV10's, unless a key names another method. An atom's number is its place in the cell, and a bonded neighbour is any atom within about 1.3 times the sum of the covalent radii, which at a saddle can be a mere contact. Energies count from the surface before the step, with any arriving gas far away. Stiff vibrations are the harmonic ones above 1300 cm⁻¹, of the atoms around the reacting bonds alone. Bader's charges are left out where their basins were doubtful, and on a slab with covalent bonds between like atoms, where their signs can mislead. Löwdin's are on another scale, and are too positive by the electrons that their orbitals miss, as their mean shows. Atoms' moments are Hirshfeld's. A slab's gap and edges are those of the whole thin slab at its k-points, surface states and underside included, so they aren't the material's own. Those points omit Γ, so they can overstate even the slab's gap, and serve only to compare states. Where a molecule has no bound empty level, its LUMO is a state of its box. The dipole is the whole cell's, and is positive where its positive end is on top.", "in_order": [{"state": "the surface before the step", "is": "a minimum", "stiff_vibrations_per_cm": [2206], "bonded_neighbours_Å": {"Si11": "C23 1.89, C27 1.89, Si12 2.39"}, "loewdin_charges_e": {"Si11": 0.49, "mean of all atoms": 0.04}, "moments_muB": {"cell": 1.0, "Si11": 0.58}, "gap_eV": {"r²SCAN+rVV10": 1.61, "HSE06-D3(BJ)": 2.01}, "band_edges_from_the_vacuum_eV": {"r²SCAN+rVV10": {"highest_filled": -5.09, "lowest_empty": -3.47}, "HSE06-D3(BJ)": {"highest_filled": -5.32, "lowest_empty": -3.32}}, "dipole_e_Å": 0.11}, {"state": "the arriving gas", "is": "a molecule of SiH₂", "stiff_vibrations_per_cm": [2040, 2044], "bonded_neighbours_Å": {"Si144": "H146 1.52, H145 1.52"}, "loewdin_charges_e": {"Si144": 0.29, "mean of all atoms": 0.05}, "homo_lumo_gap_eV": {"r²SCAN+rVV10": 2.58, "HSE06-D3(BJ)": 3.01}}, {"state": "the path's start", "is": "no minimum, but the point from which DFT's free relaxation began, as the potential's search placed it", "energy_eV": -0.47, "lengths_Å": {"Si144–Si11": 3.81}}, {"state": "the path's end", "is": "a minimum", "energy_eV": -2.71, "lengths_Å": {"Si144–Si11": 2.33}, "stiff_vibrations_per_cm": [2159, 2202, 2209], "bonded_neighbours_Å": {"Si11": "C23 1.90, C27 1.90, Si144 2.33, Si12 2.39", "Si144": "H146 1.49, H145 1.49, Si11 2.33"}, "loewdin_charges_e": {"Si11": 0.51, "Si144": 0.2, "mean of all atoms": 0.04}, "moments_muB": {"cell": 1.0, "Si144": 0.68}, "gap_eV": {"r²SCAN+rVV10": 1.84, "HSE06-D3(BJ)": 2.24}, "dipole_e_Å": 0.09}]}, "structures": {"about": "Positions in Å of the reacting groups and the atoms that hold them, with the vacuum along +z. The slab is periodic in its plane, so two bonded atoms may be printed a cell apart. The minima and saddles are r²SCAN+rVV10's.", "the path's start": "Si11 6.52 6.15 13.84; Si12 8.91 6.15 13.80; C23 6.16 4.61 12.79; C27 6.16 7.69 12.79; Si144 6.14 5.95 17.63; H145 7.29 6.85 18.01; H146 5.04 6.94 17.94", "the path's end": "Si11 6.50 6.15 13.82; Si12 8.89 6.15 13.78; C23 6.18 4.61 12.76; C27 6.17 7.70 12.78; Si144 5.74 6.02 16.02; H145 6.82 5.52 16.92; H146 5.19 7.29 16.58"}, "notes_on_the_results": {"doubts": ["The single point of the arriving gas has a force of 0.24 eV/Å, where the run that made its structure had 0.01."]}, "run_times": ["relaxations with the learned potential PET-MAD and D3(BJ) (143 atoms): 43 s on 8 vCPUs (AMD EPYC).", "search for the step's paths with the learned potential PET-MAD and D3(BJ) (146 atoms): 1,226 s on 16 vCPUs (AMD EPYC).", "r²SCAN+rVV10 relaxation in our DFT code, with the learned potential PET-MAD choosing the steps (143 atoms): 181 s on 16 vCPUs (AMD EPYC).", "r²SCAN+rVV10 single point in our DFT code, with a search for lower electronic states, 3 runs (143 to 146 atoms): 219 to 801 s each on 16 vCPUs (AMD EPYC, AMD EPYC 9755, Intel Xeon).", "r²SCAN+rVV10 relaxation of a molecule in our DFT code, with the learned potential PET-MAD choosing the steps (3 atoms): 16 s on 8 vCPUs (AMD EPYC).", "r²SCAN+rVV10 single point of a molecule in our DFT code, with a search for lower electronic states (3 atoms): 55 s on 8 vCPUs (AMD EPYC).", "r²SCAN+rVV10 search for saddles and their ends in our DFT code, with the learned potential PET-MAD choosing the steps (146 atoms): 648 s on 16 vCPUs (AMD EPYC).", "rev-vdW-DF2 single point of a molecule in our DFT code, with a search for lower electronic states (3 atoms): 14 s on 8 vCPUs (AMD EPYC).", "RPBE single point of a molecule in our DFT code, with a search for lower electronic states (3 atoms): 8 s on 8 vCPUs (AMD EPYC).", "HSE06-D3(BJ) single point of a molecule in our DFT code, with a search for lower electronic states (3 atoms): 20 s on 8 vCPUs (AMD EPYC).", "ωB97M-V single point of a molecule in our DFT code, with a search for lower electronic states (3 atoms): 45 s on 8 vCPUs (AMD EPYC).", "rev-vdW-DF2 single point in our DFT code, with a search for lower electronic states, 2 runs (143 to 146 atoms): 141 to 165 s each on 16 vCPUs (AMD EPYC 9755, Intel Xeon).", "RPBE single point in our DFT code, with a search for lower electronic states, 2 runs (143 to 146 atoms): 157 to 211 s each on 16 vCPUs (Intel Xeon).", "HSE06-D3(BJ) single point in our DFT code, with a search for lower electronic states (143 atoms): 34 s on one H100.", "ωB97M-V single point in our DFT code, with a search for lower electronic states (143 atoms): 78 s on one H100.", "HSE06-D3(BJ) single point in our DFT code, with a search for lower electronic states (146 atoms): 730 s on 16 vCPUs (AMD EPYC).", "ωB97M-V single point in our DFT code, with a search for lower electronic states (146 atoms): 3,141 s on 16 vCPUs (Intel Xeon).", "r²SCAN+rVV10 force constants by finite differences in our DFT code, 2 runs (143 to 146 atoms): 1,348 to 1,467 s each on 16 vCPUs (AMD EPYC, Intel Xeon 6975P-C).", "r²SCAN+rVV10 force constants by finite differences in our DFT code (3 atoms): 43 s on 8 vCPUs (AMD EPYC)."]}